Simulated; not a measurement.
{"property": "capture of carriers at a defect's level", "host": "bixbyite In₂O₃", "formula": "In2O3", "space_group": "Ia-3", "defect": "Si on a site of In next to Ti on a site of In", "symbol": "Si_In–Ti_In", "level": "(+3/+2)", "lies_on": "site 2 of In's 2 kinds (6 O at a mean 2.19 Å in the crystal) and site 2 of In's 2 kinds (6 O at a mean 2.19 Å in the crystal)", "series": ["Capture at the levels of Si_In–Ti_In in bixbyite In₂O₃", "Capture at the (+3/+2) level of Si_In in bixbyite In₂O₃, alone and with a neighbouring defect", "Capture at the (+3/+2) level of Ti_In in bixbyite In₂O₃, alone and with a neighbouring defect"], "method": "Every value is calculated by DFT, and not measured, in our plane-wave PAW DFT code. Each is under its method's name: the screened hybrid HSE06; DD-r²SCAN, which is r²SCAN with a share of 1/ε∞ = 0.232 of unscreened exact exchange; the middle-range hybrid HISS; or plain r²SCAN, whose gap is too narrow. The cell has 160 sites, on r²SCAN's lattice, with one mean-value k-point and smooth cutoffs centred on 510 eV (HSE06 and HISS) and 540 eV (DD-r²SCAN and r²SCAN). Each charge's start came from a search of many sites, shapes and spins in r²SCAN and HSE06, on an earlier build. HSE06 relaxed those starts. To find two states that a downhill path joins, one charge's structure is then given the other charge and relaxed. Each method relaxed both states at those spins, and followed each along the line through the minima, with closed shells kept unpolarised. Lower electronic states were searched for at both minima's structures, and not at the other points. The points take a looser SCF tolerance than the default, which moved a test's energy by under 0.2 meV. Where the carrier leaves its orbital on the defect, the difference of the two curves is extended as a straight line. Levels have Kumagai and Oba's correction (Phys. Rev. B 89, 195205), and count from that method's own band edges. The ions beyond the cell are added, as a second vibration that a point charge displaces, to the relaxation energies, Huang–Rhys factors, light, barriers and cross-sections. Cross-sections follow Alkauskas, Yan and Van de Walle (Phys. Rev. B 90, 075202), on each method's anharmonic curves. All take HSE06's electron–phonon coupling with the bands within 26 meV of the edge, uncorrected for the cell's charge, and a point charge's Sommerfeld factor at HSE06's harmonic mean mass. That analysis is by our own code. There is no spin–orbit coupling, dispersion term, vibrational entropy or narrowing of the gap by vibrations.", "lab_check": {"result": "This kind missed most of the marks that were set before it was compared with measurements. Only its levels passed. The figures are HSE06's, mostly for Si, Ge and GaN, and no gate oxide or silicon nitride was checked.", "levels": "Passed in HSE06 and DD-r²SCAN, and missed in the other two. 55 of 57 were found, and missed by 0.13 eV on average (10% of the gap), and by up to 0.67. DD-r²SCAN's missed by 0.13, HISS's by 0.18 and r²SCAN's by 0.28. Differences within a host missed by 0.14 eV, which is 90% of their mean size, though those over 0.2 eV had the right sign in 93% of pairs. The only three in oxides (Ga₂O₃ and ZnO) were all about 0.4 eV too shallow (34 to 71% of their depth). HSE06's gaps of GaN and AlN are 8% too narrow, and the other hybrids' 5 to 16% too wide. Oxides' gaps may be further off.", "relaxation_energies": "Missed. 20 were too large by 0.17 eV on average (53% of the measured mean), as an offset and not a factor, and the other hybrids' were larger still. In GaN about 0.07 eV of that comes from how the measured ones are defined. Changes within a host were good to 28%, and those over 0.1 eV had the right sign in 96% of pairs. Ten phonon energies were 37% too low, largely as they leave out the ions beyond the cell.", "light": "Missed. All 16 energies were too low, by 0.45 eV on average (17%; DD-r²SCAN's missed by 12% and HISS's by 11%) and by up to 1.3 in ZnO, though changes over 0.2 eV within a host all had the right sign. Ten widths in GaN were within 11% on average, but their order was unreliable.", "cross_sections": "Missed badly. 30 of 44 got a value. The 16 that release under three times their relaxation energy were off by a median factor of 10, and by up to 10⁵. The other 14 were off by a median factor of about 6,000, and by up to 10¹⁰ or more, nearly all too low, as were all 7 at attractive centres.", "barriers": "Missed. The cross-sections' own had a value for only 11, which missed by 0.02 eV on average, or as much as their size. Of the 16 classical barriers on the curves, 8 were under 0.1 eV, and the rest were 0.12 to 2.3 eV. So a high barrier or a small cross-section here doesn't show that the real capture is slow."}, "known_error": "A random sample, of 69 levels of 25 defects, was repeated in HSE06 in a cell about twice as large, at one k-point. In gaps over 2 eV the levels moved by 0.3% of the gap on average, the relaxation energies by 1.5% of their mean and the barriers by 5% of theirs. In narrower gaps those were 1.3%, 7% and 27%, the last mostly in a few cases. Cross-sections typically moved under twofold, but at worst by over 10⁵ (in Ge). By the later, fuller set of those repeats, about one in nine distances between the minima, and one in seven Huang–Rhys factors, moved by 10% or more. Searching 26 crossings in all coordinates changed their barriers by about 20% of their mean, and lowered 5 by over 0.1 eV. In a small cell, VASP's HSE06 repeated 172 sums of the two relaxation energies to 0.3% of their mean in the wider gaps, and to 0.5% in the narrower. In one more it ended in another electronic state, and was 55% higher. A barrier that rests on an extended curve is rough. Searching 61 defects again, with three times the random moves, found a lower state at 7 of their 183 stable charges (4%).", "definitions": "Q is the mass-weighted distance along the straight line from the higher charge's minimum (x = 0) to the lower's (x = 1). A charge's relaxation energy is its energy at the other's structure above its own minimum. Its phonon energy is from the cell's curvature along Q about that minimum, and its Huang–Rhys factor counts the phonons in its relaxation. A barrier on the curves is the least classical energy at which the two states meet, with the carrier at its band's edge. Tunnelling or a crossing off the line can make a real activation energy far lower, and a repulsive centre's field adds to it. Marcus's is (released − λ)²/4λ, for the mean relaxation energy λ, where the two are within twofold. A capture is inverted if it releases more than the final charge's relaxation energy. Light's energies are vertical ones, between the level and that band's edge. They're given where they lie in the gap and both charges keep the carrier on the defect, and don't show that it glows. A width is at half height, for a Gaussian. It takes one vibration along the line for all those in the cell, and so is narrower than they would give wherever soft and stiff ones both take part. A cross-section is for direct capture by many phonons alone, into one final structure, and is the coefficient over √(3kT/m), with the density-of-states mass. It leaves out capture through excited or hydrogen-like states, other vibrations, Auger capture and light, so a real one can be far larger. The carrier is taken to be in its band, though many oxides trap holes by themselves. A host's atom between the sites, with an empty site beside it, has sometimes just swung aside by about 1 Å, with its bonds whole. A small v is a vacancy.", "notes_with_values_in_HSE06_unless_they_name_another_method": ["In this host HSE06 traps a hole with no defect, about 0.12 eV from its band's edge. So a defect binds one only by as much as its level is deeper than that.", "Some of these results are doubtful; see the notes after them."], "band_gap_eV": {"HSE06": 2.6, "DD-r²SCAN": 3.52, "HISS": 3.55, "r²SCAN": 1.67}, "level_above_valence_band_eV": {"HSE06": 0.25, "DD-r²SCAN": 0.81, "HISS": 0.75, "r²SCAN": -0.34}, "distance_between_the_minima_u½Å": {"HSE06": 3.19, "DD-r²SCAN": 3.27, "HISS": 3.44, "r²SCAN": 2.86}, "longest_move_of_an_atom_Å": {"HSE06": 0.19, "DD-r²SCAN": 0.17, "HISS": 0.18, "r²SCAN": 0.25}, "part_of_each_relaxation_energy_from_ions_beyond_the_cell_eV": 0.22, "states": [{"charge": 3, "net_spin_μB": 1, "structure_in_HSE06": "One Si lies 0.30 Å from a 6-fold site of In, with 4 O at 1.66 to 1.68 Å. One Ti lies on a 6-fold site of In, with 6 O at 1.85 to 2.43 Å. Those two atoms are 3.45 Å apart.", "relaxation_is_a_rough_one_from_an_extended_curve_in": "HSE06 and r²SCAN", "relaxation_energy_eV": {"HSE06": 0.99, "DD-r²SCAN": 1.11, "HISS": 1.22, "r²SCAN": 0.89}, "phonon_energy_meV": {"HSE06": 26, "DD-r²SCAN": 27, "HISS": 27, "r²SCAN": 24}, "Huang_Rhys_factor": {"HSE06": 33.0, "DD-r²SCAN": 36.0, "HISS": 41.0, "r²SCAN": 31.0}}, {"charge": 2, "net_spin_μB": 0, "structure_in_HSE06": "One Si lies 0.32 Å from a 6-fold site of In, with 4 O at 1.68 to 1.69 Å. One Ti lies on a 6-fold site of In, with 6 O at 1.83 to 2.38 Å. Those two atoms are 3.43 Å apart.", "relaxation_energy_eV": {"HSE06": 1.19, "DD-r²SCAN": 1.24, "HISS": 1.32, "r²SCAN": 1.04}, "phonon_energy_meV": {"HSE06": 29, "DD-r²SCAN": 29, "HISS": 29, "r²SCAN": 28}, "Huang_Rhys_factor": {"HSE06": 37.0, "DD-r²SCAN": 38.0, "HISS": 41.0, "r²SCAN": 32.0}}], "electron_capture": {"reaction": "Si_In–Ti_In(+3) + e⁻ → Si_In–Ti_In(+2)", "centre": "attractive", "energy_released_eV": {"HSE06": 2.36, "DD-r²SCAN": 2.71, "HISS": 2.8, "r²SCAN": 2.01}, "Marcus's_barrier_eV": {"HSE06": 0.37, "DD-r²SCAN": 0.5, "HISS": 0.46, "r²SCAN": 0.28}, "emitted_light_eV": {"HSE06": 1.17, "DD-r²SCAN": 1.47, "HISS": 1.48, "r²SCAN": 0.97}, "its_width_at_0_K_eV": {"HSE06": 0.49, "DD-r²SCAN": 0.49, "HISS": 0.5, "r²SCAN": 0.5}, "doubts_on_the_cross_section": "An attractive centre often captures much faster through its hydrogen-like states.", "direct_multiphonon_cross_section_at_300_K_cm²": {"HSE06": 5.2e-19, "DD-r²SCAN": 9.5e-21, "HISS": 1.4e-20, "r²SCAN": 4.9e-18}, "its_range_among_the_hybrids_in_decades": 1.7, "in_HSE06": {"coupling_eV_per_u½Å": 0.0056, "coupling_taken_at": "Si_In–Ti_In(+3)", "Sommerfeld_factor_at_300_K": 22.0, "coefficient_at_300_K_cm³_per_s": 1.3e-11, "cross_section_cm²": {"150 K": 5.9e-20, "450 K": 2.3e-18}, "its_activation_energy_near_300_K_eV": 0.1}}, "hole_capture": {"reaction": "Si_In–Ti_In(+2) + h⁺ → Si_In–Ti_In(+3)", "centre": "repulsive", "energy_released_eV": {"HSE06": 0.25, "DD-r²SCAN": 0.81, "HISS": 0.75, "r²SCAN": -0.34}, "barrier_rests_on_an_extended_curve_in": "r²SCAN", "barrier_on_the_curves_eV": {"DD-r²SCAN": 0.02, "HISS": 0.05}, "Marcus's_barrier_eV": {"HSE06": 0.16, "DD-r²SCAN": 0.03, "HISS": 0.05, "r²SCAN": 0.44}, "absorbed_light_that_frees_the_carrier_eV": {"HSE06": 1.43, "DD-r²SCAN": 2.05, "HISS": 2.07, "r²SCAN": 0.7}, "doubts_on_the_cross_section": "A point charge overstates the repulsion of so heavy or weakly screened a carrier.", "direct_multiphonon_cross_section_at_300_K_cm²": {"HSE06": "under 1e-24", "DD-r²SCAN": "under 1e-24", "HISS": "under 1e-24", "r²SCAN": "under 1e-24"}, "in_HSE06": {"coupling_eV_per_u½Å": 0.0073, "coupling_taken_at": "Si_In–Ti_In(+3)", "Sommerfeld_factor_at_300_K": 2.3e-10}}, "agreement_between_methods": {"the_level_lies": {"in the gap's lower half": "HSE06, DD-r²SCAN and HISS", "outside the gap": "r²SCAN"}, "the_lower_barrier_on_the_curves_is": {"the hole's": "HSE06, DD-r²SCAN and HISS", "the electron's": "r²SCAN"}, "the_electron's_capture_is": {"inverted": "HSE06, DD-r²SCAN, HISS and r²SCAN"}, "the_hole's_capture_is": {"not inverted": "HSE06, DD-r²SCAN, HISS and r²SCAN"}, "range_of_λ_among_the_hybrids_as_percent_of_its_mean": 16}, "atoms_in_HSE06": {"orbital_that_takes_the_carrier": "By Löwdin's projections at x = 0.5 and one k-point, which can make like atoms differ, it has 69% on O10 (mostly p) and 11% on O11 (mostly p), and 4% on the half of the atoms that is furthest from the defect.", "bonds_and_near_distances_that_change_most_Å_from_+3_to_+2": ["In4–O2 2.693 → 2.493", "In2–O2 2.385 → 2.558", "In1–O10 2.246 → 2.095", "In2–O10 2.222 → 2.078", "O11–In5 2.293 → 2.184", "In3–O4 2.365 → 2.466"], "columns": "atom | place at x = 0, in Å from the defect's middle | move to x = 1, in Å | moments at x = 0 and 1, in μB | Bader charges likewise", "nearest_atoms": ["Si1 | -0.02 -1.16 -1.28 | -0.01 0.04 0.01 | 0.01 0.00 | 3.27 3.27", "Ti1 | 0.02 1.16 1.28 | -0.01 0.00 0.00 | 0.00 0.00 | 2.40 2.40", "O1 | -1.07 -0.27 -0.35 | -0.01 0.04 0.05 | 0.00 0.00 | -1.54 -1.53", "O2 | 0.89 -0.24 -2.35 | -0.11 0.16 0.03 | 0.03 0.00 | -1.52 -1.53", "O3 | -1.00 -2.08 -2.27 | -0.08 0.06 0.04 | 0.01 0.00 | -1.52 -1.53", "O4 | 0.85 -2.15 -0.24 | -0.04 0.07 0.07 | 0.03 0.00 | -1.52 -1.53", "O5 | 1.42 0.62 0.21 | 0.00 0.04 0.02 | 0.00 0.00 | -1.24 -1.24", "O6 | 0.91 2.52 2.17 | 0.00 0.01 0.01 | 0.00 0.00 | -1.27 -1.27", "O7 | -1.08 2.42 0.34 | -0.01 0.02 0.02 | 0.00 0.00 | -1.29 -1.30", "O8 | -1.45 0.38 2.39 | -0.02 0.00 0.03 | 0.00 0.00 | -1.30 -1.31", "O9 | 1.11 -0.14 2.64 | -0.01 0.00 0.00 | 0.00 0.00 | -1.31 -1.31", "O10 | 1.73 -2.90 -2.70 | -0.10 0.14 0.01 | 0.77 0.00 | -0.81 -1.29", "In1 | -0.10 -3.39 -3.91 | 0.09 0.03 0.06 | 0.01 0.00 | 1.99 1.99", "In2 | 2.50 -1.16 -3.85 | 0.01 -0.08 0.04 | 0.01 0.00 | 1.98 1.97", "In3 | 2.52 -3.69 -0.90 | -0.03 0.03 -0.16 | 0.00 0.00 | 1.99 1.98", "In4 | -0.12 1.76 -3.84 | 0.02 -0.04 0.04 | 0.00 0.00 | 1.96 1.96", "O11 | 3.42 -4.76 -2.51 | 0.08 -0.09 0.01 | 0.12 0.00 | -1.26 -1.31", "In5 | 4.69 -6.24 -1.29 | 0.00 0.00 -0.01 | 0.00 0.00 | 1.98 1.98"]}, "curves_in_HSE06": {"columns": "x | Q in u½Å | the cell's energy in eV above its own minimum, of Si_In–Ti_In(+3) | of Si_In–Ti_In(+2). Brackets mark a point that the curve leaves out, as one charge's electrons are changing their state there or before it, and a dash one that wasn't obtained.", "points": ["-1.73 | -5.52 | 2.604 | (5.736)", "-1.28 | -4.07 | 1.403 | (4.468)", "-0.84 | -2.68 | 0.604 | 3.132", "-0.41 | -1.32 | 0.145 | 1.898", "0.00 | 0.00 | 0.000 | 0.964", "0.25 | 0.80 | 0.051 | 0.547", "0.50 | 1.60 | 0.200 | 0.245", "0.75 | 2.39 | 0.435 | 0.062", "1.00 | 3.19 | (0.708) | 0.000", "1.38 | 4.39 | (0.916) | 0.143", "1.77 | 5.65 | – | 0.605", "2.17 | 6.91 | – | 1.405", "2.58 | 8.23 | – | 2.604"]}, "host_crystal": {"primitive_cell_Å": ["5.0785 5.0785 5.0785", "5.0785 -5.0785 -5.0785", "-5.0785 5.0785 -5.0785"], "supercell_matrix": [[-1, 1, 0], [-1, -1, -2], [-1, -2, -1]], "nearest_image_Å": 14.4, "means_over_directions_in_r²SCAN": {"optical_permittivity": 4.31, "static_permittivity": 10.5, "mean_longitudinal_optical_phonon_meV": 70}, "masses_of_one_band_and_valley_in_HSE06": {"electron": {"density_of_states": 0.22, "harmonic_mean": 0.22}, "hole": {"density_of_states": 5.0, "harmonic_mean": 4.4}}}, "notes_on_the_results": {"notes_with_values_in_HSE06_unless_they_name_another_method": ["The search for starts, in HSE06 or r²SCAN, met a state well under its own lowest Si_In–Ti_In(+3), at this charge or another, in which the host had rearranged further or another defect had formed. That state wasn't taken as a start.", "In r²SCAN the level lies outside the gap, so one of the two charges would give up its carrier to a band.", "With no defect, this host traps two holes in HSE06 as an O–O bond, and this level is little deeper than that, if at all. "]}, "run_times": ["HSE06 relaxation and search for lower electronic states in our DFT code, 3 runs (160 atoms): 23 to 39 s each on one H100.", "HSE06 in our DFT code: both charges' relaxations, the points of both curves, and the searches for lower electronic states (160 atoms): 216 s on one H100.", "HSE06 relaxation of the perfect supercell, and band edges in the primitive cell, in our DFT code (160 atoms): 18 s on one H200.", "HSE06 electron–phonon couplings with the band edges in our DFT code (160 atoms): 250 s on one H100.", "DD-r²SCAN in our DFT code: both charges' relaxations, the points of both curves, and the searches for lower electronic states (160 atoms): 344 s on one H100.", "DD-r²SCAN relaxation of the perfect supercell, and band edges in the primitive cell, in our DFT code (160 atoms): 17 s on one H100.", "HISS in our DFT code: both charges' relaxations, the points of both curves, and the searches for lower electronic states (160 atoms): 286 s on one H100.", "HISS relaxation of the perfect supercell, and band edges in the primitive cell, in our DFT code (160 atoms): 38 s on one H200.", "r²SCAN in our DFT code: both charges' relaxations, the points of both curves, and the searches for lower electronic states (160 atoms): 1,363 s on 32 vCPUs (Intel Xeon Platinum 8488C).", "r²SCAN relaxation of the perfect supercell, and band edges in the primitive cell, in our DFT code (160 atoms): 28 s on 32 vCPUs (AMD EPYC)."]}